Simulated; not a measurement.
{"formula": "EuZn5", "space_group": "P6/mmm", "property": "plasma frequency and Fermi velocity", "method": {"name": "r²SCAN", "program": "The DFT code and BoltzTraP2 26.3.1", "known_error": "In our tests on 28 metals, its plasma frequencies missed the measured ones by 13% in the median and were mostly too high, most of all in the magnets Fe and FeSn, at 1.7 and 2.6 times the measured."}, "notes": ["BoltzTraP2 interpolated the bands from 8762 irreducible k-points. The sums over the Fermi surface are at 300 K, without spin–orbit coupling. The plasma frequency is Drude's, unscreened. All electrons are taken to have one mean free path λ, which isn't calculated. Correlations that make electrons heavier are left out.", "These are the figures of the magnetic order that is given, and can change much with that order.", "The remaining notes are on the crystal's structure and ground state.", "r²SCAN puts Eu's filled 4f levels too high, which narrows the gap of a compound of divalent Eu or closes it, and its volume can be 5% too small.", "r²SCAN can choose the wrong magnetic order in a metal."], "caution": "Some of these results are doubtful; see the notes after them.", "values": {"plasma_frequency_eV": 4.51, "rms_fermi_velocity_1e5_m_per_s": 5.65, "resistivity_times_mean_free_path_1e-16_ohm_m2": 14.9, "lowest_plasma_frequency_eV": 4.18, "highest_plasma_frequency_eV": 4.67, "resistivity_times_mean_free_path_along_best_axis_1e-16_ohm_m2": 14.2, "resistivity_times_mean_free_path_along_worst_axis_1e-16_ohm_m2": 16.3}, "structure": {"cell": {"a": 5.373, "c": 4.198}, "sites": [["Eu", "1a", 0, 0, 0], ["Zn", "2c", "1/3", "2/3", 0], ["Zn", "3g", 0.5, 0, 0.5]], "relaxed_in": "r²SCAN", "starting_structure": "a measured one from the Crystallography Open Database"}, "ground_state": {"method": "r²SCAN", "program": "dft", "energy_above_hull_meV_per_atom": 0, "magnetic_order": "antiferromagnetic"}, "notes_on_the_results": {"notes": ["The plasma frequency is 4.67 eV in the ab plane and 4.18 along c, with a root mean square of 4.51. On their own k-mesh, these sums have 0.43 states per eV and atom at the Fermi level.", "The resistivity times λ is 14.2 × 10⁻¹⁶ Ω m² in the ab plane and 16.3 along c, with a harmonic mean of 14.9.", "These figures aren't quite converged: between the two densest k-meshes that were used, the lowest, the middle and the highest plasma frequency differ by 0.21, 0.07 and 0.06 eV, and their root mean square by 2%.", "The remaining notes are on the crystal's structure and ground state.", "Its volume ends 5% smaller than in the measured structure from which it began, which is beyond the usual error.", "A non-collinear magnetic order, of which none was calculated, is likely to be lower.", "In its magnetic order, a distortion strains the crystal by up to 0.3%, which is averaged out in the structure that is given."]}, "run_times": {"this_property": ["r²SCAN single point with band energies, 24 runs (12 atoms, 600 k-points, spin-polarised): from 30 s (bands at 163 k-points) to 2.0 min (bands at 771 k-points) on 16 vCPUs (AMD EPYC), summing to 29 min.", "BoltzTraP2, band interpolation and Boltzmann transport, 5 runs (12 atoms, 26 bands): from 15 s (71 irreducible k-points) to 1.8 min (3,084 irreducible k-points) on 4 vCPUs, summing to 3.5 min.", "BoltzTraP2, band interpolation and Boltzmann transport (12 atoms, 26 bands, 8,762 irreducible k-points): 6.1 min on 32 vCPUs (AMD EPYC).", "Together these used 11 vCPU-hours."]}}